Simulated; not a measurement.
{"formula": "V3Si", "space_group": "Pm-3n", "property": "the elastic constants, and the bulk, shear and Young's moduli", "method": {"name": "small strains, starting from the crystal as relaxed in vdW-DF3-opt2", "program": "VASP 6.6.1", "run_in": "vdW-DF3-opt2", "as_run": ["VASP strained the relaxed crystal, in vdW-DF3-opt2."], "in_general": "The cell is strained slightly along each independent direction, its atoms are relaxed, and the elastic constants are read from the stresses, in the ground state's own method and magnetic order. The moduli are Hill's means for a dense polycrystal at 0 K. They say how a perfect crystal gives at first, and nothing of when it yields or breaks. Our DFT code, VASP or ABINIT gives the forces and stresses, and our own scripts fit the constants to them. Outside our DFT code they also relax the atoms, and they correct VASP's stress for its cutoff."}, "notes": ["VASP strained the relaxed crystal, in vdW-DF3-opt2."], "values": {"bulk_modulus_in_GPa": 205, "shear_modulus_in_GPa": 46, "Young's_modulus_in_GPa": 129}, "structure": {"cell": {"a": 4.671}, "sites": [["V", "6c", 0.25, 0, 0.5], ["Si", "2a", 0, 0, 0]], "relaxed_in": "vdW-DF3-opt2", "starting_structure": "a measured one from the Crystallography Open Database"}, "notes_on_the_results": {"notes": ["Elastic constants in GPa (atoms relaxed under strains of about 2%): C₁₁ = 239, C₁₂ = 187, C₄₄ = 67.6.", "A polycrystal, by Hill's mean: bulk modulus 205 GPa, shear modulus 46.1 GPa, Young's modulus 129 GPa, Poisson's ratio 0.40."]}, "run_times": {"this_calculation": ["The learned potential PET-OMat, finite-difference Hessian to precondition DFT's relaxation, 2 runs (8 atoms): 11 to 13 s each on 4 vCPUs (Intel Xeon).", "VASP, vdW-DF3-opt2 relaxation in a fixed cell for the elastic constants, 2 runs (8 atoms, 15×15×15 k-mesh): 22 min (5 steps) and 42 min (6 steps) on 16 vCPUs (AMD EPYC).", "Together these used 17 vCPU-hours."]}}